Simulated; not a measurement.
{"formula": "CaPt2AlSi", "space_group": "I-4m2", "property": "relaxed structure and formation energy", "method": {"name": "r²SCAN", "program": "our DFT code", "known_error": "On alloys and other crystals with few anions or none in our tests, it missed measured formation enthalpies by 0.05 eV per atom and volumes by 1.5% on average. Its competing phases and elements may have used any of our builds. Put on one zero, their energies agreed within 0.13 meV per atom in nine of ten, but about one magnetic run in fifty ended in another state."}, "notes": ["A learned potential took the relaxation's first steps, and DFT finished it. No distortion of lower symmetry was looked for, except any that an order of spins or orbitals brings, so the crystal may be unstable against one.", "The values with spin–orbit coupling rest on a further run, with no atom moved. All the others leave it out. In our tests on six compounds, our DFT code and VASP differed by 0.01 eV per atom on average in the coupling's effect on the formation energy.", "The hull is built from a list of measured and predicted phases of these elements, in the same method. Most of those were relaxed by a learned potential and then loosely by DFT, which in a few left the potential's cell as it was.", "In our tests the cohesive energies of 22 transition metals missed by 0.4 eV per atom on average, and a compound carries its elements' errors in proportion.", "The states at the Fermi level are averaged over about 0.1 eV.", "The formation energy is relative to fcc Ca, fcc Pt, fcc Al and diamond Si."], "structure": {"cell": {"a": 4.106, "c": 10.823}, "sites": [["Ca", "2a", 0, 0, 0], ["Pt", "4e", 0, 0, 0.3741], ["Al", "2c", 0, 0.5, 0.25], ["Si", "2d", 0, 0.5, 0.75]], "relaxed_in": "r²SCAN", "before_relaxation": {"source": "a calculated one from the Alexandria database", "space_group": "I-4m2", "cell": {"a": 4.11, "c": 10.996}, "sites": [["Ca", "2a", 0, 0, 0], ["Pt", "4e", 0, 0, 0.3753], ["Al", "2c", 0, 0.5, 0.25], ["Si", "2d", 0, 0.5, 0.75]]}}, "values": {"formation_energy_eV_per_atom": -1.017, "energy_above_hull_meV_per_atom": 70, "cohesive_energy_eV_per_atom": 5.36, "band_gap_eV": 0.0, "states_at_fermi_level_per_eV_per_atom": 0.41, "unenhanced_sommerfeld_coefficient_mJ_per_K2_per_mol_of_atoms": 0.97, "density_g_per_cm3": 8.83, "volume_Å3_per_atom": 18.25, "magnetic_order": "none", "formation_energy_with_spin_orbit_eV_per_atom": -1.002, "band_gap_with_spin_orbit_eV": 0.0, "states_at_fermi_level_with_spin_orbit_per_eV_per_atom": 0.43, "dimensions_of_bonding": 3, "is_polar": false, "nearest_neighbours_Å": {"Pt–Al": 2.45, "Pt–Si": 2.45, "Ca–Pt": 3.21}, "neighbours": {"Ca": "8 Pt at 3.21 Å, 4 Al at 3.40 Å and 4 Si at 3.40 Å", "Pt": "2 Al at 2.45 Å, 2 Si at 2.45 Å, 1 Pt at 2.73 Å and 4 Ca at 3.21 Å", "Al": "4 Pt at 2.45 Å, 4 Si at 2.90 Å and 4 Ca at 3.40 Å", "Si": "4 Pt at 2.45 Å, 4 Al at 2.90 Å and 4 Ca at 3.40 Å [distorted cuboctahedron]"}, "lowest_mixture_of_other_formulas": [{"formula": "CaPtSi", "space_group": "P2_13", "share_of_atoms": 0.6, "formation_energy_eV_per_atom": -1.071, "structure_is_from": "the Materials Project"}, {"formula": "PtAl", "space_group": "P2_13", "share_of_atoms": 0.4, "formation_energy_eV_per_atom": -1.11, "structure_is_from": "the Materials Project"}], "energy_above_that_mixture_meV_per_atom": 70}, "notes_on_the_results": {"notes": ["Another structure of this formula, one from OQMD in space group P4/nmm, lies 69 meV per atom below the crystal. That structure has a formation energy of −1.085 eV per atom and 17.9 Å³ per atom, and is listed with 10 atoms in its primitive cell. On its own mesh of k-points, that structure's gap is zero in r²SCAN.", "No lower state came from starting with parallel spins."]}, "run_times": {"relaxation_and_ground_state": ["The learned potential PET-MAD, first guess at the structure, which DFT may not use (5 atoms): 13 s on 4 vCPUs (Intel Xeon).", "Our DFT code, r²SCAN single point, 5 runs (5 atoms): from 9 s (100 k-points, spin-polarised) to 19 s (972 k-points) on 4 vCPUs (Intel Xeon), summing to 69 s.", "Our DFT code, r²SCAN relaxation, 2 runs (5 atoms): 16 s (400 k-points, 6 steps) and 27 s (972 k-points, 4 steps) on 4 vCPUs (Intel Xeon).", "Our DFT code, r²SCAN single point with band energies (5 atoms, 512 k-points, bands at 210 k-points): 32 s on 4 vCPUs (Intel Xeon).", "Our DFT code, r²SCAN single point with density of states (5 atoms, 243 k-points, 1,944-point k-mesh for the density of states): 15 s on 4 vCPUs (Intel Xeon).", "Our DFT code, r²SCAN+SOC single point with density of states (5 atoms, 243 k-points, 1,944-point k-mesh for the density of states): 18 s on 16 vCPUs (Intel Xeon).", "Together these used 16 vCPU-minutes."]}}